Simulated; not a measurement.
{"subject": "Diffusion of one Ru adatom on Cu(100) with a quarter monolayer of Cl", "series": ["Adatoms on Cu(100) with a quarter monolayer of Cl, in which the adatom changes", "Ru adatoms on Cu(100), with a quarter monolayer of an adsorbate, in which the adsorbate changes"], "substrate": "The cell has Cu₈₀Cl₄ and one adatom, in 10.07 × 10.07 Å at 90°, and is 24.2 Å high. It was cut from the fcc crystal (a = 3.561 Å in r²SCAN+rVV10), with close-packed rows along x, and its lowest 32 atoms are held. The added element's arrangement is a chosen model, p(2×2) and begun in the fourfold hollows, and wasn't compared with others, such as mixed, clustered or misfitted ones. The clean slab was relaxed in each semilocal method, also from one random shake, which found nothing lower by over 0.02 eV. No other reconstruction was tried, whatever the real face does.", "method": {"r²SCAN+rVV10": "Plane-wave PAW in the DFT code, with a cutoff of 450 eV (the middle of a smooth one), 3 × 3 k-points centred on Γ, Gaussian smearing of 0.15 eV extrapolated to zero, and a dipole correction. Spin is collinear, with a free moment. Each site and saddle is converged to 0.03 eV/Å on DFT's own forces, and each saddle's DFT curvature along its path is negative or nearly zero, unless a doubt says otherwise. Forces had an SCF tolerance of 1e-6 eV an atom, which is looser than the default. Each energy had the default, and the program's search for lower electronic states.", "PBEsol": "Converged in the same way at its own lattice constant (+0.1%), with a cutoff of 420 eV. Its points began at r²SCAN+rVV10's, and it had no search of its own for other sites or paths.", "RPBE": "Converged in the same way at its own lattice constant (+3.2%), with a cutoff of 420 eV. r²SCAN+rVV10's points didn't give its barriers, so it had a search of its own, from those paths.", "search": "The learned potential PET-MAD-S v1.6.0 and then PET-OMat-S v1.0.0, corrected to this case's 66 r²SCAN+rVV10 points, proposed the structures. From 10 unlike places it found 9 sites and traced 24 paths between sites. Exchange with the surface's atoms isn't covered. Every energy here is DFT's, but which sites a saddle joins, and the stability of each point in other directions, rest on that corrected potential.", "left_out": "The energies have no zero-point or thermal part, and no spin–orbit coupling. The cell is neutral, and the surface has no defects but those named."}, "known_errors": ["No measurement on a strained, capped, alloyed or partly covered metal was compared. Against 87 measured barriers on flat faces, mostly of metals, r²SCAN+rVV10's median error is 26% (0.08 eV), more often too high than too low, which misses our mark of 20%. Between cases that share an adatom or a substrate and differ by over 0.1 eV, it has the right order in 169 of 186 pairs, with a mean error of 47% of the mean difference. The measurements have errors too, and those of different laboratories sometimes differ severalfold. On the 67 that all three have, the median errors are 25% in r²SCAN+rVV10, 26% in PBEsol and 19% in RPBE.", "Against 26 measured adsorption energies of metal atoms, nearly all on metals, r²SCAN+rVV10's median error is 26% (0.53 eV; always guessing the measured median gives 15%), and it binds too strongly in 21. That misses our mark of 10%.", "A harder search from other starts, begun on another potential, was made for 24 random cases of this sort. It changed none of 31 barriers by over 0.03 eV, and 2 more had a value in only one of the searches. Rearranged structures are only met by chance, and it met one over 0.1 eV below the usual search's lowest in 1 of those cases. In one its lowest site was 1.6 eV (20%) higher.", "In 15 random cases on flat metals, two more layers with a finer k-mesh and more vacuum changed barriers by a mean of 0.01 eV (2% of their mean size) and at most 0.03 eV, and adsorption energies by a mean of 0.04 eV (1% or less of their mean size) and at most 0.14 eV. In 1 case the larger cell gave no barrier. In one more the two cells' lowest sites were unlike structures, 2.8 eV apart.", "In 11 random cases on flat metals, a wider cell changed barriers by a mean of 0.01 eV (3% of their mean size) and at most 0.07 eV, and adsorption energies by a mean of 0.04 eV (1% of their mean size) and at most 0.11 eV. In one more the two cells' lowest sites were unlike structures, 1.1 eV apart."], "meanings": "An adsorption energy is from the clean slab and the free atom, and is negative where the atom binds. A barrier for hopping is the highest saddle on the lowest route that was found from the adatom's lowest site to a copy of it, less that site's energy. A structure counts as rearranged, and not as a site, if an atom of the slab has left its place, or if the adatom lies over 2 Å below where it would touch the slab from above (by covalent radii). The capping Cl isn't counted in that height, so a site may lie between the caps or under them. At a site the Cl may have moved to the next hollow, but not off the slab.", "doubts": ["Some of these results are doubtful; see the notes after them."], "energies_eV": {"barrier for hopping, in the easiest direction": {"r²SCAN+rVV10": 0.456, "PBEsol": 0.652}, "adsorption energy": {"r²SCAN+rVV10": -4.118, "PBEsol": -4.92, "RPBE": -3.72}}, "not_found": ["RPBE has no barrier for hopping in the easiest direction, as it didn't converge on a saddle at the top of the path."], "agreement_between_methods": ["The barrier for hopping spans 0.196 eV among these 2 methods, or 35% of their mean size.", "The adsorption energy spans 1.200 eV among these 3 methods, or 28% of their mean size.", "They agree on the sign of each energy that more than one of them gives."], "routes_in_r²SCAN+rVV10": {"barrier for hopping, in the easiest direction": "Routes of this height span the whole plane. On the corrected potential one of them has 4 moves, of 1.1, 2.0, 2.0 and 1.1 Å, and advances by (5.0, 0.0) Å. At its highest saddle it is mostly the surface's atoms that move."}, "sites_and_saddles_in_r²SCAN+rVV10": {"lowest site": {"nearest_neighbours_A": "2 Cl at 2.33, 2 Cu at 2.50, 2 Cu at 2.58", "height_over_the_clean_slab's_outermost_atom_A": 0.12, "most_displaced_atom_of_the_slab": "Cl, by 1.74 Å, with its neighbours 1 Ru at 2.33, 1 Cu at 2.33 Å", "adatom's_Bader_charge_e": 0.4, "adatom's_Hirshfeld_moment_muB": 1.84, "cell's_moment_muB": 2.04, "change_in_the_work_function_eV": 0.05, "atoms_around_the_adatom_A": "Ru 0.00 0.00 0.00; Cl -1.76 1.43 0.53; Cl 1.77 -1.42 0.53; Cu 1.25 1.25 -1.76; Cu -1.25 -1.25 -1.76; Cu 1.33 -1.33 -1.76; Cu -1.33 1.33 -1.76; Cu 0.00 0.00 -3.52"}, "saddle of the hop": {"energy_over_the_lowest_site_eV": 0.456, "nearest_neighbours_A": "1 Cl at 2.35, 1 Cu at 2.45, 1 Cu at 2.47, 1 Cu at 2.48, 1 Cu at 2.51", "height_over_the_clean_slab's_outermost_atom_A": -0.01, "most_displaced_atom_of_the_slab": "Cl, by 2.27 Å, with its neighbours 1 Ru at 2.35, 1 Cu at 2.41 Å", "adatom's_Bader_charge_e": 0.29, "adatom's_Hirshfeld_moment_muB": 2.21, "cell's_moment_muB": 2.58, "change_in_the_work_function_eV": 0.1, "adatom's_rough_share_of_the_motion_along_the_path": 0.02, "atoms_around_the_adatom_A": "Ru 0.00 0.00 0.00; Cl 1.58 -1.56 0.79; Cu -1.19 -1.31 -1.70; Cu 1.34 1.26 -1.66; Cu -1.20 1.28 -1.76; Cu 1.40 -1.34 -1.60; Cu 0.09 -0.05 -3.41; Cl -3.68 -0.04 0.28"}, "other site 1": {"energy_over_the_lowest_site_eV": 0.128, "nearest_neighbours_A": "1 Cl at 2.32, 1 Cl at 2.34, 2 Cu at 2.40", "height_over_the_clean_slab's_outermost_atom_A": 0.23, "most_displaced_atom_of_the_slab": "Cl, by 1.38 Å, with its neighbours 1 Ru at 2.32, 2 Cu at 2.45 Å", "adatom's_Bader_charge_e": 0.44, "adatom's_Hirshfeld_moment_muB": 1.88, "cell's_moment_muB": 2.05, "change_in_the_work_function_eV": -0.17, "atoms_around_the_adatom_A": "Ru 0.00 0.00 0.00; Cl -2.31 0.00 0.28; Cl 2.33 0.00 0.28; Cu 0.18 -1.32 -1.99; Cu 0.18 1.32 -1.99; Cu -2.32 -1.28 -1.82; Cu -2.32 1.28 -1.82; Cu 2.70 1.27 -1.83; Cu 2.70 -1.27 -1.83; Cu -1.09 0.00 -3.67; Cu 1.46 0.00 -3.67"}}, "in_the_other_searches": {"RPBE": {"lowest site": {"nearest_neighbours_A": "1 Cl at 2.31, 1 Cl at 2.32, 2 Cu at 2.54, 1 Cu at 2.64, 1 Cu at 2.65", "size_of_the_adatom's_moment_muB": 1.61}}}, "clean_surface": {"work_function_eV": {"r²SCAN+rVV10": 4.94, "PBEsol": 4.84, "RPBE": 4.92}}, "free_atom": {"moment_muB": {"r²SCAN+rVV10": 4.0, "PBEsol": 4.0, "RPBE": 4.0}}, "notes_on_the_results": {"doubts": ["In RPBE a path between sites that is lower than the hop leads down into a rearranged structure, on the corrected potential. It wasn't counted as a hop, so the atom may well sink or react before it hops, and no rates are given."]}, "run_times": ["r²SCAN+rVV10 relaxation of a bulk metal in the DFT code (1 atoms): 8 s on 8 vCPUs (AMD EPYC).", "r²SCAN+rVV10 relaxation of a clean slab (84 atoms): 425 s on 16 vCPUs (AMD EPYC).", "search for sites and paths on the learned potential PET-MAD-S v1.6.0 (85 atoms): 2,494 s on 8 vCPUs (AMD EPYC).", "r²SCAN+rVV10 single points that steer the search in the DFT code, 29 runs (85 atoms): 112 to 802 s each on 16 vCPUs (AMD EPYC, AMD EPYC 9755, Intel Xeon, Intel Xeon 6975P-C).", "search for sites and paths on the learned potential PET-OMat-S v1.0.0, corrected to the DFT points so far, 6 runs (85 atoms): 462 to 1,607 s each on 16 vCPUs (AMD EPYC, Intel Xeon).", "r²SCAN+rVV10 points that settle a minimum, and its search for lower states, in the DFT code, 3 runs (85 atoms): 512 to 651 s each on 16 vCPUs (AMD EPYC).", "r²SCAN+rVV10 points that settle a saddle, and its search for lower states, in the DFT code (85 atoms): 620 s on 16 vCPUs (AMD EPYC).", "r²SCAN+rVV10 single point of a clean slab, with the search for lower states, in the DFT code (84 atoms): 414 s on 16 vCPUs (AMD EPYC).", "r²SCAN+rVV10 states of a free atom in the DFT code (1 atoms): 40 s on 8 vCPUs (AMD EPYC).", "PBEsol relaxation of a bulk metal in the DFT code (1 atoms): 7 s on 8 vCPUs (AMD EPYC).", "PBEsol relaxation of a clean slab, 2 runs (84 atoms): 36 to 339 s each on 16 vCPUs (AMD EPYC).", "PBEsol single point of a clean slab, with the search for lower states, in the DFT code (84 atoms): 451 s on 16 vCPUs (AMD EPYC).", "PBEsol states of a free atom in the DFT code (1 atoms): 14 s on 8 vCPUs (AMD EPYC).", "PBEsol points that settle a minimum, and its search for lower states, in the DFT code, 2 runs (85 atoms): 301 to 812 s each on 16 vCPUs (AMD EPYC, AMD EPYC 9755).", "PBEsol points that settle a saddle, and its search for lower states, in the DFT code (85 atoms): 422 s on 16 vCPUs (AMD EPYC).", "RPBE relaxation of a bulk metal in the DFT code (1 atoms): 6 s on 8 vCPUs (AMD EPYC).", "RPBE relaxation of a clean slab, 2 runs (84 atoms): 32 to 387 s each on 16 vCPUs (AMD EPYC).", "RPBE single point of a clean slab, with the search for lower states, in the DFT code (84 atoms): 427 s on 16 vCPUs (AMD EPYC).", "RPBE states of a free atom in the DFT code (1 atoms): 16 s on 8 vCPUs (AMD EPYC).", "RPBE points that settle a minimum, and its search for lower states, in the DFT code, 11 runs (85 atoms): 397 to 2,418 s each on 16 vCPUs (AMD EPYC, AMD EPYC 9755, Intel Xeon, Intel Xeon Platinum 8488C).", "RPBE points that settle a saddle, and its search for lower states, in the DFT code, 6 runs (85 atoms): 479 to 1,338 s each on 16 vCPUs (AMD EPYC, AMD EPYC 9755, Intel Xeon).", "RPBE single points that steer the search in the DFT code, 24 runs (85 atoms): 84 to 427 s each on 16 vCPUs (AMD EPYC, AMD EPYC 9755, Intel Xeon, Intel Xeon 6975P-C).", "search for sites and paths on the learned potential PET-OMat-S v1.0.0, corrected to the DFT points so far, 9 runs (85 atoms): 566 to 1,185 s each on 8 vCPUs (AMD EPYC, Intel Xeon)."]}